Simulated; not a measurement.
{"formula": "Ca3Pd2Ge7", "space_group": "Cmmm", "property": "electric field gradients and quadrupole couplings", "method": {"name": "r²SCAN", "program": "our DFT code", "known_error": "In our tests on 74 crystals, 83 quadrupole couplings of various elements lay typically 10% from the measured ones, and within 25% four times in five, though small ones can be far off."}, "notes": ["The gradients are for atoms at rest. Vzz is the tensor's principal value of largest size. A coupling is the size of eQVzz/h, for the isotope's tabulated quadrupole moment Q (Stone, IAEA, INDC(NDS)-0833, 2021). A site's number counts its element's sites in the structure's order.", "The gradient at Pd is what is left of large parts that cancel. In our repeats of gradients over 0.3 × 10²¹ V/m² that passed our other checks, our DFT code's and VASP's sizes differed by over a quarter at 3 of 36 sites of Pd and 12 of 55 of Pt."], "caution": "Some of these results are doubtful; see the notes after them.", "values": {"sites": {"Ca1": {"Vzz_1e21_V_per_m2": -0.64, "asymmetry": 0.68, "Vzz_axis": "along a", "isotope": "43Ca", "quadrupole_coupling_size_MHz": 0.627, "highest_NQR_line_MHz": 0.128}, "Ca2": {"Vzz_1e21_V_per_m2": -0.46, "asymmetry": 0.95, "Vzz_axis": "along a", "isotope": "43Ca", "quadrupole_coupling_size_MHz": 0.451, "highest_NQR_line_MHz": 0.087}, "Pd": {"Vzz_1e21_V_per_m2": -3.54, "asymmetry": 0.05, "isotope": "105Pd", "quadrupole_coupling_size_MHz": 56.5, "highest_NQR_line_MHz": 17.0}, "Ge1": {"Vzz_1e21_V_per_m2": 7.92, "asymmetry": 0.18, "isotope": "73Ge", "quadrupole_coupling_size_MHz": 37.5, "highest_NQR_line_MHz": 6.24}, "Ge2": {"Vzz_1e21_V_per_m2": 7.35, "asymmetry": 0.49, "isotope": "73Ge", "quadrupole_coupling_size_MHz": 34.8, "highest_NQR_line_MHz": 5.69}, "Ge3": {"Vzz_1e21_V_per_m2": 13.1, "asymmetry": 0.28, "isotope": "73Ge", "quadrupole_coupling_size_MHz": 62.1, "highest_NQR_line_MHz": 10.3}, "Ge4": {"Vzz_1e21_V_per_m2": 9.34, "asymmetry": 0.56, "isotope": "73Ge", "quadrupole_coupling_size_MHz": 44.3, "highest_NQR_line_MHz": 7.18}}}, "structure": {"cell": {"a": 4.222, "b": 26.419, "c": 4.366}, "sites": [["Ca", "2a", 0, 0, 0], ["Ca", "4j", 0, 0.3188, 0.5], ["Pd", "4i", 0, 0.1311, 0], ["Ge", "2c", 0.5, 0, 0.5], ["Ge", "4i", 0, 0.2237, 0], ["Ge", "4i", 0, 0.4185, 0], ["Ge", "4j", 0, 0.0822, 0.5]], "relaxed_in": "r²SCAN", "starting_structure": "a calculated one from the Alexandria database"}, "ground_state": {"method": "r²SCAN", "program": "our DFT code", "energy_above_hull_meV_per_atom": 113, "magnetic_order": "none"}, "notes_on_the_results": {"notes": ["At Ca1, a coarser mesh of k-points changes the gradient by 6%.", "At Pd, Ge1, Ge2, Ge3 and Ge4, a coarser mesh of k-points may change the gradient by up to a quarter, or by 0.04 × 10²¹ V/m² where it is small.", "Where the asymmetry is near 1, Vzz's sign and axis say little."]}, "run_times": {"this_property": ["Our DFT code, r²SCAN single point with electric field gradients, 2 runs (12 atoms): 12 s (495 k-points) and 18 s (810 k-points) on 16 vCPUs (AMD EPYC)."]}}